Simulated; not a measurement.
{"formula": "Ca2YPtO6", "space_group": "P2_1/c", "property": "magnetic ground state among collinear orders", "method": {"name": "r²SCAN", "program": "dft", "known_error": "On oxides and halides that come out as metals without a U in our tests, it told rightly whether a magnet has a net moment or is an antiferromagnet in 25 of 44, and gave moments to 32 of 38 that have no magnetic order. Its competing phases and elements may have used any of our builds. Put on one zero, their energies agreed within 0.13 meV per atom in nine of ten, but about one magnetic run in fifty ended in another state."}, "notes": ["The moments are spins alone, and a site's is that within a sphere whose radius is about 0.4 of its atom's shortest bond.", "A label such as O1 counts that element's sites, in the structure's order.", "The values with spin–orbit coupling rest on a further run, with no atom moved and the spins started along c. All the others leave it out.", "Without a U, r²SCAN can turn an insulating oxide or halide with moments into a metal.", "The magnetic orders were compared without spin–orbit coupling, which is strong on Pt, and can change which is lowest.", "r²SCAN can give a metal moments that are too large, or that the real one lacks, and can choose the wrong order."], "caution": "Some of these results are doubtful; see the notes after them.", "structure": {"cell": {"a": 5.567, "b": 5.779, "c": 9.673, "beta": 124.43}, "sites": [["Ca", "4e", 0.2682, 0.0579, 0.75], ["Y", "2a", 0, 0, 0], ["Pt", "2d", 0.5, 0, 0.5], ["O", "4e", 0.1556, 0.0437, 0.267], ["O", "4e", 0.2708, 0.6891, 0.0574], ["O", "4e", 0.382, 0.2156, 0.0616]], "relaxed_in": "r²SCAN", "starting_structure": "a calculated one from the Alexandria database"}, "values": {"magnetic_order": "ferromagnetic", "kind_of_order_is_decided_in_this_method": true, "net_moment_μB_per_formula_unit": 1.0, "magnetisation_T": 0.091, "site_moments_μB": {"Pt": 0.34, "O1": 0.09, "O2": 0.08, "O3": 0.1}, "spin_polarisation_at_fermi_level_percent": -98, "whole_band_gap_of_the_insulating_spin_eV": 2.82, "with_spin_orbit": {"sizes_of_spin_moments_μB": {"Pt": 0.14}, "net_spin_moment_μB_per_formula_unit": 0.42}, "without_it_on_the_same_k_points": {"sizes_of_spin_moments_μB": {"Pt": 0.33}, "net_spin_moment_μB_per_formula_unit": 1.0}, "list_of_orders": [{"order": "parallel spins", "energy_meV_per_magnetic_atom": 0}, {"order": "spins opposed in all of the Pt–Pt pairs at 5.57 Å, none at 5.63 Å and all at 5.68 Å", "energy_meV_per_magnetic_atom": 8.1}, {"order": "spins opposed in none of the Pt–Pt pairs at 5.57 Å, 1/4 at 5.63 Å and 1/4 at 5.68 Å", "energy_meV_per_magnetic_atom": 10.8}, {"order": "spins opposed in none of the Pt–Pt pairs at 5.57 Å, half at 5.63 Å and half at 5.68 Å", "energy_meV_per_magnetic_atom": 15.8}]}, "ground_state": {"method": "r²SCAN", "program": "dft", "energy_above_hull_meV_per_atom": 54}, "notes_on_the_results": {"notes": ["By their coarse meshes of k-points, the list's energies can be several meV off.", "The polarisation is averaged over about 0.1 eV, and is negative since it favours the minority spin.", "This is the lowest state found from ten collinear starts. The list's distances and energies, per Pt, are from rougher runs with fewer k-points, on the structure relaxed from parallel spins. With the two compared states relaxed and with the full k-points, the best other state lies 8.0 meV per Pt higher. The list leaves out further states, from +17.7 up.", "It is a half-metal, with its gap in the majority spin.", "Spin–orbit coupling takes the ground state's density of states at the Fermi level from 0.44 to 0.61 per eV per atom. So large a change may come from a sharp peak, and is then unreliable."]}}